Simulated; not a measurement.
{"formula": "NaTlMgF6", "space_group": "P4_2nm", "property": "orbital make-up of the electronic states", "method": {"name": "r²SCAN, with Löwdin's projections of the states", "program": "our DFT code", "known_error": "In our tests on 61 crystals, our DFT code and VASP agreed within 0.05 eV on a centre and 1 point on a share nine times in ten, but another choice of orbitals often changes a share by 10 to 60% of itself, and typically moves a centre by 0.1 eV, or by 0.3 for an early metal's d and 0.7 for a metal's p."}, "notes": ["Our DFT code projects the states on free atoms' orbitals, made orthogonal by Löwdin's method, and our own script averages over energy, so counts and shares are approximate.", "A shell's centre is the mean energy of the middle 80% of its filled states, over all its element's atoms, and its marks are the means around their 10% and 90% points. Its count includes its share of the bonds, so a formally empty shell has one too.", "What a shell has below the lowest energy that is counted, as in the 2s bands of N, O and F, is left out, so its count can be short.", "Energies are from the valence-band top, and states are counted down to −12 eV, or −17 for Tl 6s. A shell may have gaps between its marks, so its centre is a mean and needn't be a level. Weight in a distant band can pull a mark far out, and the centre too.", "The shares of the highest filled and the lowest empty state are means over any states that are degenerate with them. Those within 0.3 eV can differ, since a flatter band nearby can outweigh that state.", "The rest of the states lies in shells that aren't named, such as most elements' outer s, or in no orbital, as between the atoms. Most metals' empty p shells aren't projected on, so their neighbours' counts and shares take in part of that weight.", "These states are calculated without spin–orbit coupling, which would split Tl 6p.", "The remaining notes are on the crystal's structure and ground state.", "The gap of a halide in r²SCAN is typically 25 to 35% too narrow, by our tests."], "values": {"filled_shells": {"Tl 6s": {"electrons_per_atom": 0.6, "centre_eV": -4.32, "lower_mark_eV": -4.4, "upper_mark_eV": -3.9}, "Tl 6p": {"electrons_per_atom": 0.5, "centre_eV": -2.15, "lower_mark_eV": -2.8, "upper_mark_eV": -1.2}, "F 2p": {"electrons_per_atom": 5.7, "centre_eV": -1.18, "lower_mark_eV": -2.9, "upper_mark_eV": -0.2}}, "shares_within_0.3_eV_of_the_valence_band_top_percent": {"F 2p": 94, "the rest": 6}, "shares_within_0.3_eV_of_the_conduction_band_bottom_percent": {"Tl 6s": 45, "F 2p": 24, "Tl 6p": 1, "the rest": 30}, "shares_of_the_highest_filled_state_percent": {"F 2p": 92, "the rest": 8}, "shares_of_the_lowest_empty_state_percent": {"Tl 6s": 43, "F 2p": 22, "the rest": 35}}, "structure": {"cell": {"a": 4.949, "c": 9.907}, "sites": [["Na", "2a", 0, 0, 0], ["Tl", "2a", 0, 0, 0.3324], ["Mg", "2a", 0, 0, 0.6672], ["F", "4c", 0.1833, 0.1833, 0.5112], ["F", "4c", 0.1914, 0.1914, 0.8161], ["F", "4c", 0.2144, 0.2144, 0.1733]], "relaxed_in": "r²SCAN", "starting_structure": "a calculated one from the Alexandria database"}, "ground_state": {"method": "r²SCAN", "program": "our DFT code", "energy_above_hull_meV_per_atom": 21, "magnetic_order": "none"}, "run_times": {"this_property": ["Our DFT code, r²SCAN single point with density of states (18 atoms, 75 k-points, 726-point k-mesh for the density of states): 35 s on 16 vCPUs (Intel Xeon)."]}}